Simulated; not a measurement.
{"formula": "La2Au4Ge3Sb", "space_group": "P-4m2", "property": "electric field gradients and quadrupole couplings", "method": {"name": "r²SCAN", "program": "dft", "known_error": "These runs use's own PAW data, which differ from the ground state's."}, "notes": ["The gradients are for atoms at rest. Vzz is the tensor's principal value of largest size. A coupling is the size of eQVzz/h, for the isotope's tabulated quadrupole moment Q (Stone, IAEA, INDC(NDS)-0833, 2021). A site's number counts its element's sites in the structure's order.", "Spin–orbit coupling is left out, which can move the gradients at and beside Au and Sb. In our tests it moved some heavy elements' by next to nothing, and Bi's in Bi₂Se₃ by over half."], "caution": "Some of these results are doubtful; see the notes after them.", "values": {"sites": {"La": {"Vzz_1e21_V_per_m2": 3.43, "asymmetry": 0.23, "isotope": "139La", "quadrupole_coupling_size_MHz": 17.1, "highest_NQR_line_MHz": 3.64}, "Au1": {"Vzz_1e21_V_per_m2": -13.8, "asymmetry": 0.0, "Vzz_axis": "along c", "isotope": "197Au", "quadrupole_coupling_size_MHz": 182, "highest_NQR_line_MHz": 91.2}, "Au2": {"Vzz_1e21_V_per_m2": -13.7, "asymmetry": 0.0, "Vzz_axis": "along c", "isotope": "197Au", "quadrupole_coupling_size_MHz": 181, "highest_NQR_line_MHz": 90.4}, "Au3": {"Vzz_1e21_V_per_m2": -11.5, "asymmetry": 0.03, "Vzz_axis": "along c (towards a neighbouring Ge)", "isotope": "197Au", "quadrupole_coupling_size_MHz": 153, "highest_NQR_line_MHz": 76.3}, "Ge1": {"Vzz_1e21_V_per_m2": -11.6, "asymmetry": 0.0, "isotope": "73Ge", "quadrupole_coupling_size_MHz": 55.0, "highest_NQR_line_MHz": 9.16}, "Ge2": {"Vzz_1e21_V_per_m2": 0.53, "asymmetry": 0.13, "isotope": "73Ge", "quadrupole_coupling_size_MHz": 2.5, "highest_NQR_line_MHz": 0.416}, "Sb": {"Vzz_1e21_V_per_m2": -14.8, "asymmetry": 0.0, "isotope": "121Sb", "quadrupole_coupling_size_MHz": 195, "highest_NQR_line_MHz": 58.4}}}, "structure": {"cell": {"a": 4.494, "c": 10.965}, "sites": [["La", "2g", 0, 0.5, 0.2305], ["Au", "1a", 0, 0, 0], ["Au", "1b", 0.5, 0.5, 0], ["Au", "2g", 0, 0.5, 0.6476], ["Ge", "1c", 0.5, 0.5, 0.5], ["Ge", "2g", 0, 0.5, 0.8741], ["Sb", "1d", 0, 0, 0.5]], "relaxed_in": "r²SCAN", "starting_structure": "a calculated one from the Alexandria database"}, "ground_state": {"method": "r²SCAN", "program": "dft", "energy_above_hull_meV_per_atom": 54, "magnetic_order": "none"}, "notes_on_the_results": {"notes": ["By Löwdin's projections in the DFT code, Au1's d orbitals hold 9.59 electrons, and dxy + dx²−y² − (dxz + dyz)/2 − dz² is +0.03, with z along the axis of Vzz; Au2's d orbitals hold 9.59 electrons, and dxy + dx²−y² − (dxz + dyz)/2 − dz² is +0.03, with z along the axis of Vzz; Au3's d orbitals hold 9.58 electrons, and dxy + dx²−y² − (dxz + dyz)/2 − dz² is +0.03, with z along the axis of Vzz. These counts move charge from anions to cations, so they compare only between sites with like neighbours, and to about 0.03 electron. A positive imbalance makes Vzz more positive, but uneven p orbitals, which aren't counted, often outweigh it.", "The gradient at Au1, Au2 and Au3 is less sure than the known error says. Those of linear gold(I) were 11 to 38% too small, and those of square-planar gold(III) up to 1.9 mm/s off, most of all where the measured one is near zero.", "At La, Ge1, Ge2 and Sb, a coarser mesh of k-points may change the gradient by up to a quarter, or by 0.04 × 10²¹ V/m² where it is small."]}, "run_times": {"this_property": ["r²SCAN single point with electric field gradients (10 atoms, 1,690 k-points): 2.4 min on 4 vCPUs (Intel Xeon).", "r²SCAN single point with electric field gradients on a coarser k-mesh as a check (10 atoms, 784 k-points): 2.0 min on 4 vCPUs (Intel Xeon).", "r²SCAN single point (10 atoms, 384 k-points): 46 s on 4 vCPUs (AMD EPYC).", "Together these used 21 vCPU-minutes."]}}